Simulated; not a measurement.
{"formula": "YCrO3", "space_group": "Pnma", "property": "altermagnetism and spin splitting", "method": {"name": "r²SCAN+U (U = 1 eV on Cr)", "program": "dft", "known_error": "Its classing of a given order agreed with a second analysis for all 137 antiferromagnets in our tests, and r²SCAN overstated the largest splitting by 40% in the one metal that we set against photoemission (Yang et al., arXiv:2405.12575)."}, "notes": ["A mean splitting is over a k-mesh with points where symmetry allows no splitting, which in our tests made it typically 5% too low, and can hide most of a small one.", "The search can miss an order that alternates from cell to cell, which would be no altermagnet. In our tests on 166 altermagnets that such a search had put below all other sorts of order, a missed one cut that lead by over 25% in a quarter of them, and lay below the altermagnet in two.", "The remaining notes are on the crystal's structure and ground state.", "In our tests on oxides, the gap in r²SCAN with a U missed measured ones by 0.5 eV on average, and was about as often too wide as too narrow.", "r²SCAN+U can choose the wrong magnetic order, or give one to a crystal that really has none."], "structure": {"cell": {"a": 5.532, "b": 7.548, "c": 5.246}, "sites": [["Y", "4c", 0.0671, 0.25, 0.4821], ["Cr", "4a", 0, 0, 0], ["O", "4c", 0.4638, 0.25, 0.6065], ["O", "8d", 0.1985, 0.5544, 0.6937]], "relaxed_in": "r²SCAN+U (U = 1 eV on Cr)", "starting_structure": "a calculated one from the Materials Project"}, "values": {"is_altermagnet": true, "largest_spin_moment_within_a_sphere_μB": 2.38, "wave_type": "d", "mean_splitting_in_the_top_1_eV_of_filled_states_eV": 0.02, "mean_splitting_in_the_bottom_1_eV_of_empty_states_eV": 0.014, "largest_splitting_in_those_filled_states_eV": 0.106, "is_clearly_below_other_sorts_of_order": true, "best_other_order_less_best_altermagnet_meV_per_magnetic_atom": 3.0}, "measured": ["Measured: ordered moment 2.45 μB (for Cr, at 12 K, by neutron diffraction, on a powder).", "Measured: ordered moment 3 μB (orthorhombic perovskite, for Cr, neutron diffraction).", "Measured: ordered moment 2.96 μB (for Cr, 4.2 K)."], "ground_state": {"method": "r²SCAN+U", "program": "dft", "energy_above_hull_meV_per_atom": 0, "magnetic_order": "antiferromagnetic"}, "notes_on_the_results": {"notes": ["In the calculated order, spins are opposed in all of the Cr–Cr pairs at 3.77 Å and in all at 3.81 Å. The real crystal's pattern can be another.", "It is an altermagnet, of d-wave type. No translation or inversion takes one spin's atoms to the other's, but a twofold screw rotation does. So the two spins' bands are split, with a sign that changes across two surfaces through Γ. Of the orders that were searched, the best that isn't an altermagnet lies 3 meV per Cr higher. That compares the best order of each sort on the structure and k-points of the search's rougher runs, and so leaves out what each gains by relaxing.", "The splittings leave out spin–orbit coupling, and are between each band and the same band of the other spin at its k-point. The largest splitting found in the top 1 eV of the filled states is 0.11 eV, between −0.52 and −0.41 eV from the valence top, at a point near k = (0.2, 0.25, 0.33). Bands are paired in order of energy, which understates a splitting where they cross. Here k is in the reciprocal axes of the conventional cell."]}}